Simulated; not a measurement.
{"formula": "ZnGa2S4", "space_group": "I-4", "property": "quasiparticle band gap", "method": {"name": "G₀W₀ from r²SCAN, without phonons or spin–orbit coupling, but for the values that name the coupling", "program": "dft", "known_error": "In our tests on 44 semiconductors without heavy atoms, none an oxide, G₀W₀ from r²SCAN missed the measured band gap by 0.15 eV on average, and was more often too wide."}, "notes": ["For the gap with spin–orbit coupling, each band edge is moved as the coupling moves it in r²SCAN.", "Excitons absorb light below this gap: by some tens of meV in a covalent semiconductor, by up to several tenths of an eV in an oxide, and by 1 to 4 eV where molecular ions or separate groups, such as NO₂⁻ or VO₄³⁻, hold them.", "The DFT code gives the quasiparticle levels, and our own scripts extrapolate them in plane waves and k-points and interpolate them onto a denser mesh of k-points.", "Coordinates of k are in the reciprocal axes of the conventional cell."], "caution": "Some of these results are doubtful; see the notes after them.", "structure": {"cell": {"a": 5.311, "c": 10.399}, "sites": [["Zn", "2a", 0, 0, 0], ["Ga", "2b", 0, 0, 0.5], ["Ga", "2c", 0, 0.5, 0.25], ["S", "8g", 0.241, 0.2503, 0.6301]], "relaxed_in": "r²SCAN", "starting_structure": "a calculated one from the Materials Project"}, "values": {"band_gap_eV": 3.99, "gap_type": "direct, or nearly so", "valence_top_at": "Γ", "conduction_bottom_at": "Γ", "least_direct_gap_eV": 3.99, "numerical_error_eV": 0.07, "quasiparticle_weight_at_valence_top": 0.78, "quasiparticle_weight_at_conduction_bottom": 0.81, "gap_between_the_same_states_in_r²SCAN_eV": 2.93, "gap_between_the_same_states_with_bare_exchange_eV": 9.9, "band_gap_with_spin_orbit_eV": 3.96, "least_direct_gap_with_spin_orbit_eV": 3.96}, "ground_state": {"method": "r²SCAN", "program": "dft", "energy_above_hull_meV_per_atom": 0, "band_gap_eV": 2.93, "magnetic_order": "none"}, "notes_on_the_results": {"notes": ["Other k-points, in another valley or along a flat band, lie so near an edge in energy that whether the gap is direct is too close to tell. Taken at face value, the valence band is 0.04 eV lower at a point near k = (0.17, 0, 0.33) than at Γ.", "On 32 k-points, with the screening and the empty bands cut off at 100 eV, G₀W₀'s gap is an unconverged 3.92 eV. Extrapolating the mesh, from 16 and 32 points, changes that by +0.05 eV. Extrapolating the basis, by runs with harder PAW files and cutoffs of up to 260 eV on a coarser mesh, and by a remainder that is fitted to higher cutoffs in small cells, changes it by +0.02 eV. The numerical error is about ±0.07 eV, mostly from the basis."]}, "run_times": {"this_property": ["G₀W₀@r²SCAN quasiparticle energies with their ground state, 6 runs (7 atoms): from 5 s (4 k-points, 364 bands, 100 eV screening cutoff) to 41 s (4 k-points, 1,439 bands, 260 eV screening cutoff) on 4 vCPUs (AMD EPYC), summing to 1.8 min.", "r²SCAN single point with band energies (7 atoms, 75 k-points, bands at 4 k-points): 5 s on 4 vCPUs (Intel Xeon 6975P-C).", "r²SCAN+SOC single point with band energies (7 atoms, 75 k-points, with a search for the band edges over many further k-points): 13 s on 16 vCPUs (Intel Xeon).", "Together these used 11 vCPU-minutes."]}}